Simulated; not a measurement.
{"formula": "Lu4Zr3O12", "space_group": "P1", "property": "Pockels effect", "method": {"name": "r²SCAN perturbation theory for χ⁽²⁾, the Raman tensors, the Born charges and the vibrations at Γ, in a clamped cell at 0 K and at low optical frequency", "program": "The DFT code, with our own scripts for combining those by Veithen, Gonze and Ghosez's formula", "known_error": "In our tests on ten bulk crystals with gaps over 1.5 eV in r²SCAN, a main entry was typically 16% from the measured one and 0.6 to 1.3 times it, but three or four times off against films of AlN and GaN, and other entries were rougher."}, "notes": ["r is in Voigt's notation, with x along a and y in the plane of a and b. Symmetry gives the entries that aren't listed, and all change sign in the inverted crystal.", "Each largest value is over all polarisations of the light and directions of the field. The field's sense, which isn't given, is the one that makes r positive, and its parts' signs follow that.", "A field E changes the refractive index n by −n³rE/2.", "The electrons' and the ions' parts are given for the six largest entries only.", "The remaining notes are on the crystal's structure and ground state.", "The gap in r²SCAN is typically 20 to 30% too narrow, by our tests."], "structure": {"cell": {"a": 6.299, "b": 6.316, "c": 6.323, "alpha": 99.11, "beta": 99.59, "gamma": 99.35}, "sites": [["Lu", "1a", 0, 0, 0], ["Lu", "1a", 0.0888, 0.5499, 0.2497], ["Lu", "1a", 0.5334, 0.2961, 0.1751], ["Lu", "1a", 0.7014, 0.8251, 0.469], ["Zr", "1a", 0.2505, 0.0791, 0.5487], ["Zr", "1a", 0.3924, 0.6916, 0.8607], ["Zr", "1a", 0.7807, 0.3843, 0.7216], ["O", "1a", 0.0733, 0.5954, 0.9026], ["O", "1a", 0.2138, 0.256, 0.2942], ["O", "1a", 0.3155, 0.7618, 0.544], ["O", "1a", 0.3358, 0.0069, 0.9359], ["O", "1a", 0.4482, 0.3698, 0.7642], ["O", "1a", 0.4697, 0.6304, 0.1752], ["O", "1a", 0.5707, 0.1211, 0.4586], ["O", "1a", 0.7136, 0.7542, 0.8036], ["O", "1a", 0.817, 0.5025, 0.442], ["O", "1a", 0.8163, 0.2733, 0.0268], ["O", "1a", 0.9744, 0.125, 0.6782], ["O", "1a", 0.9806, 0.8699, 0.2945]], "relaxed_in": "r²SCAN", "starting_structure": "a guess, made by putting other elements into another crystal's structure, and relaxing or resizing it with learned potentials"}, "values": {"largest_r_pm_per_V": 2.39, "largest_n3r_pm_per_V": 21.9, "largest_n3r_over_the_permittivity_along_the_field_pm_per_V": 0.96, "of_the_largest_r": {"light_polarised": "at θ = 81° from z and φ = −33° from x", "field": "at θ = 76° from z and φ = −45° from x", "electrons_part_pm_per_V": 0.2, "ions_part_pm_per_V": 2.19, "clamped_permittivity_along_the_field": 22.8, "vibrations_that_give_most": [{"frequency_cm-1": 125, "part_pm_per_V": 0.42, "kinetic_energy": "59% on Lu and 32% on Zr"}]}, "r_pm_per_V": {"r62": -1.36, "r11": -0.93, "r12": 0.85, "r21": -0.78, "r13": -0.71, "r61": 0.66, "r33": -0.63, "r32": 0.62, "r51": -0.61, "r22": -0.42, "r43": -0.19, "r52": -0.17, "r53": -0.11, "r31": -0.11, "r23": -0.1, "r41": 0.08, "r63": 0.06, "r42": 0.01}, "electrons_parts_pm_per_V": {"r62": -0.16, "r11": -0.05, "r12": 0.07, "r21": -0.16, "r13": -0.11, "r61": 0.07}, "ions_parts_pm_per_V": {"r62": -1.21, "r11": -0.88, "r12": 0.78, "r21": -0.62, "r13": -0.6, "r61": 0.58}, "refractive_indices_for_light_polarised": {"at θ = 42° from z and φ = 69° from x": 2.052, "at θ = 81° from z and φ = 169° from x": 2.092, "at θ = 49° from z and φ = −93° from x": 2.1}}, "ground_state": {"method": "r²SCAN", "program": "dft", "energy_above_hull_meV_per_atom": 0, "magnetic_order": "none"}, "notes_on_the_results": {"notes": ["The electrons' response keeps r²SCAN's own gap, which is about 4.8 eV on its k-mesh, though a mesh can miss the band edges. The cell is clamped, as above its acoustic resonances, so the part that a piezoelectric strain adds is left out.", "The product n³r is largest for about the same light and field as r.", "The ratio of n³r to the clamped permittivity along the field is largest for about the same light and field as r."]}, "run_times": {"this_property": ["r²SCAN DFPT Raman tensors and χ⁽²⁾ with their ground state (19 atoms, 3×3×3 k-mesh, further k-points of its own for the field's response): 3.1 min on 16 vCPUs (AMD EPYC).", "r²SCAN DFPT Γ-point phonons, permittivity and Born charges with their ground state (19 atoms, 48 k-points, further k-points of its own for the field's response): 88 s on 16 vCPUs (AMD EPYC).", "Together these used 73 vCPU-minutes."]}}